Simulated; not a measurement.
{"formula": "Ti9SnO20", "space_group": "C2/m", "property": "dielectric response", "method": {"name": "r²SCAN perturbation theory, at 0 K", "program": "dft", "known_error": "In our tests against measurements, in r²SCAN, electronic permittivities over 5, in transition metals' compounds, were typically 16% too high (12 crystals)."}, "notes": ["But for a few atoms, the crystal's cell is nearly 5 copies of a smaller one. The smaller cell's bands and phonon branches are folded into this one's zone, so a gap may be direct, or a state or mode lie at Γ, only by that folding.", "The indices and the reflectance, at normal incidence, hold well below the gap and above the vibrations, and the polarisability is by Clausius and Mossotti's relation. A single permittivity is a mean over directions, and the single index and the reflectance follow from the mean electronic permittivity. The principal indices are listed lowest first, and the birefringence is their spread.", "Tensors have x along a and y in the plane of a and b, and a Born tensor is that of the atom at its site's listed position, with a row for each direction of the field. An element's sites are numbered in the structure's order.", "The listed frequencies are harmonic, at Γ and transverse, with each degenerate set given once. Stability away from Γ wasn't calculated.", "The values leave out spin–orbit coupling.", "The remaining notes are on the crystal's structure and ground state.", "The gap in r²SCAN is typically 20 to 30% too narrow, by our tests."], "structure": {"cell": {"a": 13.591, "b": 6.521, "c": 7.188, "beta": 94.26}, "sites": [["Ti", "2a", 0, 0, 0], ["Ti", "4i", 0.2007, 0, 0.189], ["Ti", "4i", 0.2067, 0, 0.6928], ["Ti", "4i", 0.4005, 0, 0.4037], ["Ti", "4i", 0.3999, 0, 0.906], ["Sn", "2c", 0, 0, 0.5], ["O", "4g", 0, 0.3058, 0], ["O", "4i", 0.0625, 0, 0.2503], ["O", "4i", 0.139, 0, 0.9441], ["O", "4i", 0.2603, 0, 0.4545], ["O", "4i", 0.3383, 0, 0.1401], ["O", "4i", 0.4611, 0, 0.6543], ["O", "8j", 0.1054, 0.201, 0.6063], ["O", "8j", 0.1989, 0.3051, 0.1995]], "relaxed_in": "r²SCAN", "starting_structure": "a calculated one from the Materials Project"}, "values": {"static_permittivity": null, "electronic_permittivity": 6.53, "ionic_permittivity": null, "refractive_index": 2.55, "principal_refractive_indices": [2.457, 2.508, 2.694], "birefringence": 0.237, "reflectance_below_the_gap": 0.191, "electronic_polarisability_Å3_per_formula_unit": 49.2, "static_permittivity_tensor": null, "electronic_permittivity_tensor": [[6.98, 0, 0.51], [0, 6.29, 0], [0.51, 0, 6.31]], "born_charges_e": [{"site": "Ti1", "mean": 6.3, "tensor": [[7.19, 0, 1.3], [0, 6.98, 0], [1.4, 0, 4.74]]}, {"site": "Ti2", "mean": 6.43, "tensor": [[6.73, 0, 1.05], [0, 6.98, 0], [1.04, 0, 5.57]]}, {"site": "Ti3", "mean": 6.5, "tensor": [[6.63, 0, 0.1], [0, 5.85, 0], [0.21, 0, 7.02]]}, {"site": "Ti4", "mean": 6.37, "tensor": [[6.78, 0, 0.99], [0, 6.8, 0], [0.8, 0, 5.55]]}, {"site": "Ti5", "mean": 6.39, "tensor": [[7.37, 0, -0.02], [0, 4.94, 0], [0.15, 0, 6.86]]}, {"site": "Sn", "mean": 4.88, "tensor": [[5.19, 0, 0.09], [0, 4.19, 0], [-0.21, 0, 5.26]]}, {"site": "O1", "mean": -3.21, "tensor": [[-3.31, 0, -1.01], [0, -4.65, 0], [-0.96, 0, -1.67]]}, {"site": "O2", "mean": -2.85, "tensor": [[-3.64, 0, -0.21], [0, -1.47, 0], [-0.09, 0, -3.45]]}, {"site": "O3", "mean": -3.1, "tensor": [[-3.96, 0, 0.09], [0, -1.37, 0], [-0.04, 0, -3.98]]}, {"site": "O4", "mean": -3.27, "tensor": [[-3.63, 0, 0.54], [0, -1.34, 0], [0.7, 0, -4.83]]}, {"site": "O5", "mean": -3.27, "tensor": [[-4.13, 0, 0.87], [0, -1.27, 0], [0.68, 0, -4.4]]}, {"site": "O6", "mean": -3.17, "tensor": [[-3.94, 0, 0.18], [0, -1.26, 0], [0.28, 0, -4.33]]}, {"site": "O7", "mean": -3.01, "tensor": [[-2.67, 0.71, -0.65], [0.68, -4.67, 0.33], [-0.58, 0.37, -1.7]]}, {"site": "O8", "mean": -3.2, "tensor": [[-2.88, 0.03, -0.98], [-0.03, -4.74, -0.2], [-1.11, -0.22, -1.97]]}], "infrared_active_frequencies_cm-1": [36, 44, 72, 75, 92, 146, 159, 181, 191, 228, 228, 241, 241, 257, 269, 297, 298, 304, 317, 331, 337, 351, 363, 366, 381, 382, 397, 412, 417, 427, 447, 462, 471, 485, 485, 509, 512, 538, 545, 564, 650, 693, 720, 759, 773], "permittivity_that_each_adds": null, "other_optical_frequencies_cm-1": [29, 63, 68, 101, 143, 150, 233, 235, 241, 271, 274, 283, 286, 291, 304, 315, 320, 342, 346, 366, 383, 406, 412, 423, 430, 437, 446, 453, 456, 463, 488, 503, 511, 515, 537, 569, 602, 683, 723, 747, 759, 808], "highest_polar_longitudinal_frequency_cm-1": 797}, "ground_state": {"method": "r²SCAN", "program": "dft", "energy_above_hull_meV_per_atom": 23, "magnetic_order": "none"}, "notes_on_the_results": {"notes": ["The static permittivity is too unsure to count as a result. It rests on a polar vibration so soft, at 44 cm⁻¹, that a small error in the forces would change it by more than a fifth. As calculated, the static permittivity would be 332 along b, and from 201 to 620 in the plane of a and c, with a mean of 384. The lowest vibration that adds 0.1 or more is at 36 cm⁻¹ (kinetic energy 99% Ti). The polar vibrations' mean frequency, weighted by what each adds and taken over inverse squares, is only roughly 56 cm⁻¹.", "The lowest optical vibration's kinetic energy is 100% Ti, and the highest one's 100% O.", "The structure's symmetry forbids piezoelectricity."]}, "run_times": {"this_property": ["r²SCAN DFPT Γ-point phonons, permittivity and Born charges with their ground state (30 atoms, 48 k-points, further k-points of its own for the field's response): 2.3 min on 16 vCPUs (AMD EPYC).", "r²SCAN DFPT Γ-point phonons with their ground state (30 atoms, 200 k-points): 6.7 min on 16 vCPUs (AMD EPYC).", "Together these used 2.4 vCPU-hours."]}}